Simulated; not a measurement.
{"step": "Co(Me-amd)2* → Co(Me-amd)* + Me-amd*", "covered_by": "CH3*, 8 in the cell, or 5.1 a nm²", "abbreviations": {"Me-amd": "N,N'-dimethylacetamidinate, C4H9N2"}, "face": "CoSi(100)", "about": "Part of a network of reactions for the thermal atomic layer deposition of CoSi on itself. The slab was cut from the crystal at rev-vdW-DF2's lattice (a = 4.419 Å), and is 7.5 Å thick, with its lowest 50% of atoms held and Co and Si outermost. In rev-vdW-DF2 it had the lowest surface energy, by only 1 to 3%, of 29 endings of 6 low-index faces that aren't polar, each in its smallest cell, at chemical potentials midway between those of the film's equilibria with its two neighbouring solids. In rev-vdW-DF2's tests of this slab with Cl, CO and an adatom, a finer k-mesh than the energies' moved an energy of adsorption by up to 0.008 eV (0.5%), a wider cell (where the site was the same) by 0.005 eV (0.3%), and more held layers by 0.01 eV (0.7%), where the percentages are of those energies' mean size. The clean slab has no moment in rev-vdW-DF2, but r²SCAN+rVV10 has a magnetic state that is 20 meV an atom lower, which isn't used.", "method": "Plane-wave PAW DFT in our DFT code. rev-vdW-DF2 made the structures and vibrations, from starts that learned potentials proposed, and r²SCAN+rVV10, optB88-vdW and RPBE are single points on those structures. optB88-vdW is close kin to rev-vdW-DF2, so their agreement shows little. RPBE has no dispersion, so it binds large fragments too weakly, to the slab and to each other. A star marks what is adsorbed. Energies are electronic, with no zero-point energy unless they say so. PET-MAD ran with D3 dispersion. The slab is Co64Si64, with its lowest 64 atoms held, in a cell of 1.56 nm² by 25 Å, with a dipole correction. Its k-mesh is 2×2 shifted for structures and 2×2 shifted for energies, which are extrapolated from a Gaussian smearing of 0.2 eV. Each energy had a search for lower electronic states. rev-vdW-DF2's also tested for a magnet, and the other methods have spin only where it found one. In a bond or a structure the slab's atoms are marked (s) and the layer's (l), and z is from the slab's highest atom under the layer alone. Atoms count as bonded within 1.22 times the sum of their covalent radii plus 0.1 Å, and hollows of different stacking aren't told apart. Wavenumbers are with the slab held still, so by the reduced mass the stretch of a bond to one of its atoms is too low, by up to about half where that atom is much the lighter. The layer is held still too, so the stretch of a heavy atom's bond to one of its light atoms can be several times too low. The layer's copies are spectators, and whatever the equation names is added to them. Every structure has that same count, which stay whole on the slab but are arranged anew, and its energy is taken against the layer alone, as its own search arranged it, which needn't be the lowest way. What is added can squeeze the spectators into the rest of a small cell, which can cost more than on a wide face at this coverage. Only a metal atom that is added, bare or in a complex, may bond to spectators, and not if one of its ligands is their like. Any other bond to one counts as another species, and so as another step. Whether such a layer would form, or last at a process's temperature, isn't tested here. Each reactant and product is at its lowest found, in a cell of its own with the whole layer. But Co(Me-amd)2* was sought by landing the free molecule, so a lower form may lie behind a barrier. A path may pass through such a form, and the values still count from the given one.", "the_layer_alone_in_rev-vdW-DF2": {"copies_by_their_bonds": {"C to 1 Co and 1 Si; H to 1 Co": 8}}, "search": "The learned potential PET-MAD began 64 scans, tried tops in 192 further arrangements of the spectators, and refined the lowest. A further search put DFT's top on the clean face among the spectators. Another search began from a low pose of Co(Me-amd)2* that DFT had relaxed, and DFT also tried pulling that apart. DFT tried only the lowest few paths, and a lower one may exist. Moves between sites, of the spectators too, are taken to be faster than the step.", "known_errors": ["Against 15 barriers of small molecules on Ru, Rh, Ir and NiAl, derived from measurements (three are those of functionals that match molecular beams, one of them RPBE), the mean absolute error was 0.41 eV (46% of the mean size) in rev-vdW-DF2, 0.50 (55%) in r²SCAN+rVV10, 0.35 (39%) in optB88-vdW and 0.16 (18%) in RPBE. On average rev-vdW-DF2 put the 7 from the gas 0.56 eV (77%) too low, the 5 splittings on the surface 0.29 eV (31%) too low and the 3 recombinations 0.28 eV (22%) too high. In rev-vdW-DF2, 29 differences between them of over 0.2 eV (0.87 on average) were 58% off, and 86% had the right sign. So rev-vdW-DF2 missed our pass mark (0.2 eV and 25%, with differences under 50% off and 85% right in sign). RPBE met it. Trends between faces are barely tested. No measured case had a halogen, a precursor or a large ligand, or was on Mo or a silicide.", "In all 26 whole reactions that were checked against tabulated enthalpies (of metal halides, carbonyls and RuO₄), all four methods put the way from the gaseous precursor to the film too far uphill, by a mean 1.6 to 1.9 eV a molecule (47% to 57% of the mean size). Their spread doesn't show this error, and how it's shared among the steps is unknown.", "That check is of clean faces. Among spectators only two values were checked, water's binding among O on Ru and CO's barrier to burning among O on Rh (with 0.44 of a layer, against the measured 0.5), and the mean absolute error was 0.18 eV (20% of the mean size) in rev-vdW-DF2, 0.33 (37%) in r²SCAN+rVV10, 0.18 (21%) in optB88-vdW and 0.27 (30%) in RPBE. These are too few for a pass.", "A lower arrangement may exist. A fragment that is no step's reactant has seldom had such a start.", "Of 161 random states and tops on covered faces, a search twice as long from another seed found one lower by over 0.1 eV for 29 (18%), by 1.12 eV at most, and only a higher one for 25. It found one for 1 of the 2 that had none.", "In 14 random cases with no spin in the narrower cells, VASP's r²SCAN+rVV10 gave the saddles' heights over their two ends within 0.008 eV of this program's on average (1.0% of their mean size), and 0.04 eV at worst."], "outcome": "On the lowest proposed path DFT couldn't converge this step's saddle, so the barrier is only an estimate, which may be too high or too low. The top is no stationary point: DFT relaxed it with its reacting coordinates held where PET-MAD's path was highest, and with springs on any other bond within the adsorbate that was about to part. ", "top_above_the_free_molecule_eV": {"clean": {"rev-vdW-DF2": -3.29, "r²SCAN+rVV10": -3.35, "optB88-vdW": -3.32, "RPBE": -0.67}}, "entrance": "PET-MAD pressed the molecule through the layer onto the slab and lifted it off in several ways, and DFT relaxed only the highest point of the lowest one or two, with the height of its centre held and springs that keep its bonds from stretching far, which can raise it. A point whose layer then moved by over 0.8 Å is passed over, so the easiest way in may be lower. It lay 3.2 Å from the slab, and at -0.10 eV against the free molecule in rev-vdW-DF2. So no clear barrier over the gas was seen, but the potential may hide one further in. The layer moved by up to 0.3 Å in that relaxation, so a point further in may lie higher.", "in_rev-vdW-DF2": {"apart": {"Co(Me-amd)2*": "Co to 3 Co and 2 Si; N to 1 Co (×2); N to 1 Si"}, "at_the_top": {"bonds_to_the_slab_Å": {"Co1–Si(s)": [2.21, 2.27], "Co1–Co(s)": [2.58, 2.59, 2.69], "N6–Co(s)": [1.95], "N12–Si(s)": [1.88], "N21–Si(s)": [1.89]}, "own_bonds_Å": {"C2–N6": 1.47, "N6–C7": 1.34, "C7–C8": 1.5, "C7–N12": 1.34, "N12–C13": 1.46, "C17–N21": 1.46, "N21–C22": 1.35, "C22–C23": 1.51, "Co1–N27": 1.95, "C22–N27": 1.33, "N27–C28": 1.47}, "bader_charge_e": -1.23, "bader_charges_e": {"Co1": 0.14, "C2": 0.3, "N6": -1.09, "C7": 0.98, "C8": 0.02, "N12": -1.37, "C13": 0.33, "C17": 0.31, "N21": -1.36, "C22": 1.02, "C23": 0.01, "N27": -1.11, "C28": 0.32}, "work_function_eV": {"the_layer_alone": 3.96, "with_it": 3.31}, "moment_of_the_cell_μB": 1.92, "wavenumbers_cm-1": "35i 43 80 94 104 125 133 139 157 162 168 179 197 215 241 247 250 255 257 301 308 315 321 330 353 380 392 417 467 528 533 553 553 622 628 812 819 960 975 997 999 1019 1024 1068 1081 1089 1090 1107 1111 1129 1133 1153 1155 1339 1344 1359 1367 1369 1374 1403 1409 1411 1419 1424 1433 1438 1441 1446 1447 1453 1458 1461 1468 1486 1498 2881 2900 2909 2910 2941 2953 2954 2958 2968 2984 2985 2998 3004 3005 3039 3077 3095 3100", "to_the_nearest_spectators_Å": ["H3–H(l) 1.92", "H15–H(l) 2.24", "H16–H(l) 2.25"]}}, "notes": ["Each method takes the free molecule at its own lowest spin, with 1 unpaired electron in rev-vdW-DF2, but 3 in r²SCAN+rVV10. On the surface they all began from rev-vdW-DF2's spin, so one that favours another may bind it too weakly, by up to several tenths of an eV.", "On the clean face, the reactants are still whole on both sides of the saddle, so it only changes how they're bound. ", "The two faces' tops are bound in unlike ways, so their difference includes a change of path.", "In RPBE the reactant lies above the free molecule at this structure, so barriers and rates from that state mean little there."], "doubts": ["Some of these results are doubtful; see the notes after them."], "notes_on_the_results": {"doubts": ["Co(Me-amd)2* has a moment, but r²SCAN+rVV10 would make the whole slab a magnet. So that method ran without spin, and its energy includes rev-vdW-DF2's change with spin, of -0.08 eV.", "Co(Me-amd)2* on the clean face has a moment, but r²SCAN+rVV10 would make the whole slab a magnet. So that method ran without spin, and its energy includes rev-vdW-DF2's change with spin, of -0.06 eV.", "The top has a moment, but r²SCAN+rVV10 would make the whole slab a magnet. So that method ran without spin, and its energy includes rev-vdW-DF2's change with spin, of -0.06 eV.", "The clean face's top has a moment, but r²SCAN+rVV10 would make the whole slab a magnet. So that method ran without spin, and its energy includes rev-vdW-DF2's change with spin, of -0.05 eV.", "Another path has a saddle in rev-vdW-DF2, at +1.19 eV from this top."]}, "run_times": ["a search for a fragment's layers with the learned potential PET-MAD (224 atoms): 8,632 s on 16 vCPUs (AMD EPYC).", "anneals by molecular dynamics, and relaxations with a learned potential, and not DFT (160 atoms): 104 s on one shared H100.", "relaxations with a learned potential, and not DFT (160 atoms): 1 s on one shared H100.", "rev-vdW-DF2 relaxation of a slab in our DFT code, 4 runs (160 atoms): 235 to 593 s each on 16 vCPUs (Intel Xeon).", "rev-vdW-DF2 single point on a slab in our DFT code, with a search for lower electronic states, 4 runs (160 to 191 atoms): 46 to 5,183 s each on 16 vCPUs (AMD EPYC, Intel Xeon).", "a search for a fragment's poses with the learned potential PET-MAD (159 atoms): 3,220 s on 16 vCPUs (AMD EPYC).", "a search for a step's saddles with the learned potential PET-MAD, 5 runs (159 to 191 atoms): 2,254 to 8,987 s each on 16 vCPUs (AMD EPYC, Intel Xeon).", "a search for a fragment's poses among spectators with the learned potential PET-MAD (191 atoms): 4,431 s on 16 vCPUs (Intel Xeon).", "rev-vdW-DF2 search for a saddle and its ends in our DFT code, with the learned potential PET-MAD choosing the steps, 4 runs (191 atoms): 3,034 to 41,691 s each on 16 vCPUs (AMD EPYC, Intel Xeon).", "r²SCAN+rVV10 single point on a slab in our DFT code, with a search for lower electronic states, 2 runs (160 to 191 atoms): 224 to 225 s each on 16 vCPUs (AMD EPYC).", "optB88-vdW single point on a slab in our DFT code, with a search for lower electronic states, 2 runs (160 to 191 atoms): 102 to 752 s each on 16 vCPUs (AMD EPYC, Intel Xeon).", "RPBE single point on a slab in our DFT code, with a search for lower electronic states, 2 runs (160 to 191 atoms): 97 to 624 s each on 16 vCPUs (Intel Xeon).", "rev-vdW-DF2 force constants of an adsorbate by finite differences in our DFT code, 6 runs (191 atoms): 2,135 to 3,236 s each on 16 vCPUs (AMD EPYC, Intel Xeon)."]}